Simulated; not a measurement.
{"formula": "Ca2Sb2O7", "space_group": "Imma", "property": "point defect", "of": {"defect": "interstitial Ca"}, "method": {"name": "r²SCAN supercell at one k-point, searched from several starting structures in PBEsol, relaxed in VASP, given its energies by single points in our DFT code, corrected for its size, and set against HSE06's band edges", "program": "VASP 6.6.1 for the supercells' structures, with our DFT code for their energies, our DFT code for the band edges and the permittivity, and pydefect 0.10.1 for the correction", "known_error": "This sort of defect wasn't checked systematically, but donors' levels deeper than 0.1 eV were 0.4 eV from measured ones on average, and anion vacancies' 0.6 eV; formation energies were 0.5 eV off for Schottky and Frenkel pairs, nearly all in halides, and a like calculation of neutral oxygen vacancies was 0.8 eV off. All those tests but the oxygen vacancies' had VASP's energies for the supercells, and not our DFT code's. The cells weren't relaxed again in our DFT code, which would usually change the energies only slightly."}, "notes": ["Charges from +2 to 0 were calculated, in a supercell of 88 atoms whose images lie 10.5 Å apart. There, at one mean-value k-point, away from Γ, VASP relaxed six defect structures with PBEsol, and then, with r²SCAN, the best at each charge that the defect held. A relaxation stops, often at its first step in the second functional, once it is predicted to gain under 4 meV more in the first or 8 meV in the second, and that gain is counted. One that runs out of steps may have up to 50 meV left. The size correction (after Kumagai and Oba) uses a static permittivity of 12 to 21 by axis.", "Only its likeliest places were calculated, so a lower one may have been missed. Only the nearest neighbours are listed, so longer bonds may be left out. HSE06 often makes so wide a gap too narrow, by a few tenths of an eV or, in the widest, by over 2 eV, so levels may lie further from one edge or both than is given, and one just inside the true gap may be missed. The edges' error also passes into the formation energies of charged states, and of those with a shallow or localised carrier.", "The remaining notes are on the crystal's structure and ground state.", "The gap in r²SCAN is typically 20 to 30% too narrow, by our tests."], "caution": "Some of these results are doubtful; see the notes after them.", "values": {"host_band_gap_eV": 3.78, "stable_charges": [2, 1], "further_charges_may_be_stable": true, "transition_levels": [{"charges": "+2/+1", "above_valence_band_eV": null, "below_conduction_band_eV": null}], "formation_energy_with_fermi_level_at_valence_band_top_eV": {"+2": -2.02, "+1": null}, "formation_energy_with_fermi_level_in_mid_gap_eV": 1.76, "growth_for_these_energies": {"favours_the_defect": "most", "chemical_potentials_from_elements_at_0_K_eV": {"Ca": -3.91}, "in_equilibrium_with": ["solid CaO from the Materials Project", "solid Ca₂Sb₂O₅ (structure by analogy)"]}, "opposite_growth": {"chemical_potentials_from_elements_at_0_K_eV": {"Ca": -6.22}, "in_equilibrium_with": ["O₂ gas at 1000 K and 1 bar", "solid CaSb₂O₆ from the Materials Project"], "adds_to_formation_energy_eV": 2.32}, "unpaired_electrons": {"+2": 0, "+1": 1}}, "structure": {"cell": {"a": 7.314, "b": 10.228, "c": 7.479}, "sites": [["Ca", "4a", 0, 0, 0], ["Ca", "4c", 0.25, 0.25, 0.25], ["Sb", "4b", 0, 0, 0.5], ["Sb", "4d", 0.25, 0.25, 0.75], ["O", "4e", 0, 0.25, 0.8472], ["O", "8h", 0, 0.0938, 0.2713], ["O", "16j", 0.2086, 0.1182, 0.5634]], "relaxed_in": "r²SCAN", "starting_structure": "a calculated one from the Materials Project"}, "ground_state": {"method": "r²SCAN", "program": "our DFT code", "energy_above_hull_meV_per_atom": 0, "magnetic_order": "none"}, "notes_on_the_results": {"notes": ["Aligned by the mean electrostatic potential, HSE06's valence-band top lies 0.84 eV below r²SCAN's, and its conduction-band bottom 0.29 eV above r²SCAN's, whose gap is 2.65 eV with the supercell's settings. These values leave out spin–orbit coupling, which hardly changes the ground state's gap. Unless it is said below, a deep level stays put while those edges move, so its depth changes by that edge's shift.", "The formation energies and levels are from single points in our DFT code with r²SCAN, at the same k-point, on the structures that VASP relaxed: the perfect cell's and the defect's at a charge of +2, and also as the trapped electron distorts it. The elements' energies are our DFT code's too, as the chemical potentials are. The structures, the spins, the orbitals that decide which states count, the band masses and the relaxation that follows a capture are VASP's. So are r²SCAN's own gap and band edges above.", "It isn't known whether the defect can turn negative.", "At a charge of +2, it has 6 O at 2.15 to 2.25 Å. At a charge of +1 the defect has the localised electron. 30% of its orbital is on one Sb, with 51% in all on five O nearby. The Sb's 6 bonds to O, of 1.92 to 2.06 Å, lengthen by between 0.01 and 0.62 Å.", "From its element at 0 K, whatever else that would form, it costs 3.91 eV less.", "The following capture's numbers are only for information, and aren't settled, since the energy of one of its two charges isn't. At a charge of +1 the defect can capture a hole from the valence-band top, which frees 3.17 eV. The atoms then move, by 3.4 amu^½ Å in mass-weighted distance, and give 1.83 eV to phonons, so the emission peaks at 1.34 eV. Of that relaxation, 0.30 eV is the correction for the cell's size, mostly for the ions' polarisation beyond it. The motion and its forces are only those within the cell. By the forces that set off that motion, the phonons' mean energy is 49 meV, and so the Huang–Rhys factor is 37. That makes the band 0.70 eV wide at half its height in the cold, and 0.82 eV at 300 K. The two states' parabolas cross 0.25 eV up, which is the classical barrier to capture without light. Any error in HSE06's gap passes into these energies.", "At a charge of +1 the electron is loosely trapped. In our tests such ones came out up to 1.1 eV deeper than in HSE06, so that charge's energy and levels aren't settled. Whether a charge more negative than +1 is stable isn't known, since that turns on an energy that this method can't give.", "These numbers aren't settled, and are only for information. With the Fermi level at the valence-band top, the formation energy came out at 1.15 eV at a charge of +1 and 4.91 eV or less at 0. A bound isn't a run's energy, but that of the next charge with a weakly bound carrier added. A localised carrier's energy is from an orbital of the distorted cell without it, and moves with its band edge from r²SCAN to HSE06. Counted from the valence-band top, the runs put the level (+2/+1) at 3.17 eV.", "O₂ is taken as no richer than at 1000 K and 1 bar, and all else is at 0 K. With the Fermi level less than 1.01 eV above the valence-band top its energy is below zero, so it would form until it had pushed the Fermi level back.", "The remaining notes are on the crystal's structure and ground state.", "Only estimates put some other structures of this formula higher, so one may still be lower. They rest partly on a stored DFT result in our DFT code's r²SCAN+rVV10, shifted by a fit to the scale of our DFT code's r²SCAN, and partly on structures that a learned potential relaxed, and DFT didn't."]}, "run_times": {"this_property": ["Our DFT code, r²SCAN single point, 4 runs: from 6 s (22 atoms, 45 k-points) to 79 s (89 atoms, 1 k-point, charged cell) on 4 vCPUs (Intel Xeon), summing to 2.9 min.", "Our DFT code, HSE06 single point with band energies (22 atoms, 45 k-points, bands at 2 k-points): 1.9 min on 16 vCPUs (AMD EPYC).", "Our DFT code, r²SCAN single point with band energies, 2 runs (22 atoms, 4×4×4 k-mesh): 14 s (bands at 4 k-points) and 29 s (bands at 14 k-points) on 4 vCPUs (Intel Xeon).", "Our DFT code, r²SCAN DFPT Γ-point phonons, permittivity and Born charges with their ground state (22 atoms, 45 k-points, further k-points of its own for the field's response): 55 s on 16 vCPUs (AMD EPYC).", "pydefect, finite-size charge corrections, 10 runs: 2 to 3 s each on 4 vCPUs, summing to 25 s.", "Its runs, timed or not, include those on the perfect crystal, and any on an element, but not those behind its hull of competing phases."]}}